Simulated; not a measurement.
{"formula": "Ti3Ta2Nb3", "space_group": "Immm", "property": "electric field gradients and quadrupole couplings", "method": {"name": "r²SCAN", "program": "dft", "known_error": "In our tests on 74 crystals, none a known magnet or with a U, 83 quadrupole couplings lay typically 10% from the measured ones, but small ones can be far off, and in four salts with nearly degenerate d orbitals Fe's Mössbauer splittings were mostly 1.6 to 3 times too large."}, "notes": ["The gradients are for atoms at rest. Vzz is the tensor's principal value of largest size. A coupling is the size of eQVzz/h, for the isotope's tabulated quadrupole moment Q (Stone, IAEA, INDC(NDS)-0833, 2021). A site's number counts its element's sites in the structure's order.", "Spin–orbit coupling is left out, which can move the gradients at and beside Ta. In our tests it moved some heavy elements' by next to nothing, and Bi's in Bi₂Se₃ by over half.", "The gradients are those of the magnetic state, whose order, uneven filling of the orbitals or slight distortion can give a site a gradient or an asymmetry that the structure's symmetry forbids. Where it makes a site's atoms differ, the largest is given. An NQR line leaves out the hyperfine field of that order, which would split it.", "The remaining notes are on the crystal's structure and ground state.", "r²SCAN can give a metal moments that are too large, or that the real one lacks, and can choose the wrong order."], "caution": "Some of these results are doubtful; see the notes after them.", "values": {"sites": {"Ti1": {"Vzz_1e21_V_per_m2": 0.7, "asymmetry": 0.29, "isotope": "49Ti", "quadrupole_coupling_size_MHz": 4.19, "highest_NQR_line_MHz": 0.89}, "Ti2": {"Vzz_1e21_V_per_m2": -0.45, "asymmetry": 0.84, "isotope": "49Ti", "quadrupole_coupling_size_MHz": 2.71, "highest_NQR_line_MHz": 0.536}, "Ta": {"Vzz_1e21_V_per_m2": 9.84, "asymmetry": 0.32, "isotope": "181Ta", "quadrupole_coupling_size_MHz": 754, "highest_NQR_line_MHz": 160}, "Nb1": {"Vzz_1e21_V_per_m2": 1.84, "asymmetry": 0.12, "Vzz_axis": "towards a neighbouring Ti", "isotope": "93Nb", "quadrupole_coupling_size_MHz": 14.2, "highest_NQR_line_MHz": 2.37}, "Nb2": {"Vzz_1e21_V_per_m2": -1.66, "asymmetry": 0.73, "Vzz_axis": "along its bonds to Ta and Ti", "isotope": "93Nb", "quadrupole_coupling_size_MHz": 12.8, "highest_NQR_line_MHz": 2.04}}}, "structure": {"cell": {"a": 3.316, "b": 4.675, "c": 18.379}, "sites": [["Ti", "2a", 0, 0, 0], ["Ti", "4j", 0.5, 0, 0.3735], ["Ta", "4i", 0, 0, 0.2471], ["Nb", "2c", 0.5, 0.5, 0], ["Nb", "4j", 0.5, 0, 0.1244]], "relaxed_in": "r²SCAN", "starting_structure": "a calculated one from the Alexandria database"}, "ground_state": {"method": "r²SCAN", "program": "dft", "energy_above_hull_meV_per_atom": 79, "magnetic_order": "antiferromagnetic"}, "notes_on_the_results": {"notes": ["By Löwdin's projections, Nb1's d orbitals hold 4.50 electrons, and dxy + dx²−y² − (dxz + dyz)/2 − dz² is −0.01, with z along the axis of Vzz; Nb2's d orbitals hold 4.51 electrons, and dxy + dx²−y² − (dxz + dyz)/2 − dz² is 0.00, with z along the axis of Vzz. These counts move charge from anions to cations, so they compare only between sites with like neighbours, and to about 0.03 electron. A positive imbalance makes Vzz more positive, but uneven p orbitals, which aren't counted, often outweigh it.", "At Ti1, Ti2 and Ta, a coarser mesh of k-points may change the gradient by up to a quarter, or by 0.04 × 10²¹ V/m² where it is small.", "Where the asymmetry is near 1, Vzz's sign and axis say little.", "The remaining notes are on the crystal's structure and ground state.", "In its magnetic order, a distortion strains the crystal by up to 1.1%, which is averaged out in the structure that is given."]}, "run_times": {"this_property": ["r²SCAN single point with electric field gradients, 2 runs (16 atoms, spin-polarised): 58 s (360 k-points) and 2.1 min (756 k-points) on 16 vCPUs (AMD EPYC).", "r²SCAN single point (16 atoms, 392 k-points, spin-polarised): 82 s on 16 vCPUs (AMD EPYC).", "Together these used 71 vCPU-minutes."]}}